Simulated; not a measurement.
{"formula": "HoPO4", "space_group": "I4_1/amd", "property": "the elastic constants, and the bulk, shear and Young's moduli", "method": {"name": "small strains, starting from the crystal as relaxed in PBEsol", "program": "our DFT code", "run_in": "PBEsol", "as_run": ["Our DFT code strained the relaxed crystal, in PBEsol."], "in_general": "The cell is strained slightly along each independent direction, its atoms are relaxed, and the elastic constants are read from the stresses, in the ground state's own method and magnetic order. The moduli are Hill's means for a dense polycrystal at 0 K. They say how a perfect crystal gives at first, and nothing of when it yields or breaks. Our DFT code, VASP or ABINIT gives the forces and stresses, and our own scripts fit the constants to them. Outside our DFT code they also relax the atoms, and they correct VASP's stress for its cutoff.", "caveats": ["Our PAW files hold the 4f electrons of Ho in the core, as those of a trivalent ion, so its 4f moments and levels are left out unless a method treats that shell by name."]}, "notes": ["Our DFT code strained the relaxed crystal, in PBEsol."], "caution": "Some of these results are doubtful; see the notes after them.", "structure": {"origin_choice": 2, "cell": {"a": 6.857, "c": 5.975}, "sites": [["Ho", "4a", 0, 0.75, 0.125], ["P", "4b", 0, 0.25, 0.375], ["O", "16h", 0, 0.0739, 0.2128]], "relaxed_in": "PBEsol", "starting_structure": "a measured one from the Crystallography Open Database"}, "values": {"bulk_modulus_in_GPa": 155, "shear_modulus_in_GPa": 68, "Young's_modulus_in_GPa": 177}, "notes_on_the_results": {"notes": ["Elastic constants in GPa (atoms relaxed under strains of about 1%, x along a and y in the plane of a and b): C₁₁ = 288, C₁₂ = 33.2, C₁₃ = 102, C₃₃ = 380, C₄₄ = 76.8, C₆₆ = 19.4.", "A polycrystal, by Hill's mean: bulk modulus 155 GPa, shear modulus 67.7 GPa, Young's modulus 177 GPa, Poisson's ratio 0.31. The crystal is so anisotropic that the mean is only a rough guide, since Reuss's and Voigt's bounds put the shear modulus between 52.8 and 82.5 GPa."]}, "run_times": {"this_calculation": ["Our DFT code, PBEsol relaxation in a fixed cell for the elastic constants, 4 runs (12 atoms, 5×5×5 k-mesh): from 29 s (4 steps) to 45 s (7 steps) on 4 vCPUs (Intel Xeon), summing to 2.5 min."]}}